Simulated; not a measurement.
{"formula": "Ba4Sb2F", "space_group": "I4/mmm", "property": "Mössbauer parameters", "of": {"nucleus": "121Sb"}, "method": {"name": "r²SCAN+rVV10", "program": "dft", "known_error": "In our tests its isomer shifts missed 16 measured ones by 0.5 mm/s on average, and its quadrupole couplings missed 83 measured ones of various elements, three of them Sb's, by 10% in the median."}, "notes": ["The parameters are for atoms at rest. Velocities are for the γ ray of 37.13 keV. The coupling is eQVzz, for the ground level's tabulated quadrupole moment Q of −543 mb (Stone, IAEA, INDC(NDS)-0833, 2021).", "The isomer shift is against InSb, from the density at the nucleus by a straight line that is fitted to the measured shifts of 16 sites. In our tests that line put InSb itself at +0.47 mm/s, and not at zero. How well it ranks similar crystals hasn't been tested.", "Spin–orbit coupling is left out, which can move the gradients at and beside Sb. In our tests it moved some heavy elements' by next to nothing, and Bi's in Bi₂Se₃ by over half."], "structure": {"cell": {"a": 5.226, "c": 18.675}, "sites": [["Ba", "4c", 0, 0.5, 0], ["Ba", "4e", 0, 0, 0.1817], ["Sb", "4e", 0, 0, 0.3665], ["F", "2a", 0, 0, 0]], "relaxed_in": "r²SCAN+rVV10", "starting_structure": "a calculated one from the Alexandria database"}, "values": {"sites": {"Sb": {"isomer_shift_mm_per_s": 1.25, "quadrupole_coupling_mm_per_s": 2.49, "Vzz_1e21_V_per_m2": -5.68, "asymmetry": 0, "Vzz_axis": "along c (towards a neighbouring Ba)"}}}, "ground_state": {"method": "r²SCAN+rVV10", "program": "dft", "energy_above_hull_meV_per_atom": 75, "magnetic_order": "none"}, "notes_on_the_results": {"notes": ["By Löwdin's projections, Sb's valence shell holds 1.53 s and 3.97 p electrons, of which the p orbital along the axis of Vzz holds 1.33 electrons, and the two across it 1.32 each on average. These counts move charge from anions to cations, so they compare only between sites with like neighbours, and to about 0.03 electron. In our tests an imbalance of under 0.2 electron followed the gradient poorly. In a few test crystals an s electron was worth about −19 mm/s of shift, and a p electron +1."]}, "run_times": {"this_property": ["r²SCAN+rVV10 single point with electric field gradients, 2 runs (7 atoms): 13 s (800 k-points) and 15 s (1,728 k-points) on 16 vCPUs (Intel Xeon).", "r²SCAN+rVV10 single point (7 atoms, 392 k-points): 16 s on 4 vCPUs (AMD EPYC).", "Together these used 8.5 vCPU-minutes."]}}